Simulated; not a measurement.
{"formula": "CaSbAsO6", "space_group": "P-31c", "property": "Bader charges", "method": {"name": "r²SCAN, with Bader's analysis of the density", "program": "our DFT code", "known_error": "In our tests on over 100 crystals, our DFT code's and VASP's mean charges of an element differed by 0.01 e in the median, and by about 0.3 e at most, in perchlorates, where our DFT code's match a calculation with all the electrons."}, "notes": ["A Bader charge is not an oxidation state: in a salt it's usually smaller, and in an alloy it also counts how the atoms share the space.", "Our own script averages the atoms' charges, and gives any maximum of the density on a bond between two like atoms of a non-metal or metalloid to those atoms.", "The values leave out spin–orbit coupling.", "The remaining notes are on the crystal's structure and ground state.", "The gap in r²SCAN is typically 20 to 30% too narrow, by our tests."], "values": {"mean_charges_e": {"Ca": 1.68, "Sb": 3.06, "As": 2.86, "O": -1.27}, "mean_basin_volumes_Å3": {"Ca": 12.3, "Sb": 9.1, "As": 5.9, "O": 14.1}}, "structure": {"cell": {"a": 5.058, "c": 10.092}, "sites": [["Ca", "2b", 0, 0, 0], ["Sb", "2c", "1/3", "2/3", 0.25], ["As", "2d", "2/3", "1/3", 0.25], ["O", "12i", 0.021, 0.3829, 0.6453]], "relaxed_in": "r²SCAN", "starting_structure": "a calculated one from the Alexandria database"}, "ground_state": {"method": "r²SCAN", "program": "our DFT code", "energy_above_hull_meV_per_atom": 15, "magnetic_order": "none"}, "run_times": {"this_property": ["Our DFT code, r²SCAN single point with Bader charges (18 atoms, 256 k-points): 33 s on 4 vCPUs (AMD EPYC)."]}}